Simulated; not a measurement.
{"formula": "HgBeS2", "space_group": "I-42d", "property": "point defect", "of": {"defect": "Li on Hg's site"}, "method": {"name": "r²SCAN supercell at one k-point, searched from several starting structures in PBEsol, corrected for its size, and set against HSE06's band edges", "program": "VASP 6.6.1, with our DFT code for the band edges and the permittivity, and pydefect 0.10.1 for the correction", "known_error": "Twenty-four acceptors' levels were 0.26 eV from measured ones on average, and mostly too deep, and localised holes were up to 0.8 eV too deep; formation energies were 0.5 eV off for Schottky and Frenkel pairs, nearly all in halides, and a like calculation of neutral oxygen vacancies was 0.8 eV off."}, "notes": ["Charges from +1 to −1 were calculated, in a supercell of 48 atoms whose images lie 10.1 Å apart. There, at one mean-value k-point, away from Γ, VASP relaxed nine defect structures with PBEsol, and then, with r²SCAN, the best at each charge that the defect held. A relaxation stops, often at its first step in the second functional, once it is predicted to gain under 4 meV more in the first or 8 meV in the second, and that gain is counted. One that runs out of steps may have up to 50 meV left. The size correction (after Kumagai and Oba) uses a static permittivity of 12.8 to 19.1 by axis.", "This Li has no valence electron left to give once the defect's charge is −1, so at +1 the further holes are on the host's atoms. Only the nearest neighbours are listed, so longer bonds may be left out. HSE06 often makes so wide a gap too narrow, by a few tenths of an eV or, in the widest, by over 2 eV, so levels may lie further from one edge or both than is given, and one just inside the true gap may be missed. The edges' error also passes into the formation energies of charged states, and of those with a shallow or localised carrier.", "The remaining notes are on the crystal's structure and ground state.", "The gap in r²SCAN is typically 20 to 30% too narrow, by our tests."], "caution": "Some of these results are doubtful; see the notes after them.", "structure": {"cell": {"a": 5.481, "c": 10.228}, "sites": [["Hg", "4a", 0, 0, 0], ["Be", "4b", 0, 0, 0.5], ["S", "8d", 0.3182, 0.25, 0.125]], "relaxed_in": "r²SCAN", "starting_structure": "a calculated one from the Alexandria database"}, "values": {"host_band_gap_eV": 2.5, "stable_charges": null, "transition_levels": [{"charges": "0/-1", "above_valence_band_eV": null, "below_conduction_band_eV": null}], "formation_energy_with_fermi_level_at_valence_band_top_eV": {"0": null, "-1": 1.09}, "formation_energy_with_fermi_level_in_mid_gap_eV": -0.16, "growth_for_these_energies": {"favours_the_defect": "most", "chemical_potentials_from_elements_at_0_K_eV": {"Li": -2.27, "Hg": -0.48}, "in_equilibrium_with": ["the phases into which the crystal would decompose, in its place", "elemental S", "solid HgS from the Materials Project", "solid Li₂S from the Materials Project"]}, "unpaired_electrons": {"0": 1, "-1": 0}}, "ground_state": {"method": "r²SCAN", "program": "our DFT code", "energy_above_hull_meV_per_atom": 45, "magnetic_order": "none"}, "notes_on_the_results": {"notes": ["Aligned by the mean electrostatic potential, HSE06's valence-band top lies 0.40 eV below r²SCAN's, and its conduction-band bottom 0.18 eV above r²SCAN's, whose gap is 1.91 eV with the supercell's settings. These values leave out spin–orbit coupling, which hardly changes the ground state's gap. Unless it is said below, a deep level stays put while those edges move, so its depth changes by that edge's shift.", "At a charge of −1, it has 4 S at 2.46 Å, where Hg had 4 S at 2.56 Å. At a charge of +1, it has 4 S at 2.41 to 2.48 Å, where Hg had 4 S at 2.56 Å, and two S have formed a bond of 2.12 Å.", "These energies put the crystal 45 meV per atom above its competing phases of other formulas, so it is taken as level with them, which narrows the chemical potentials' range or fixes them.", "These further numbers aren't settled. The distortion that traps the hole costs 0.53 eV, so that its light would peak at 1.86 eV.", "The charge 0 misses being stable by 0.31 eV. But its hole is taken to move with the valence-band top from r²SCAN to HSE06, which adds 0.40 eV, while those at +1 aren't, in much the same structure. So it may be stable, and its energy and levels aren't settled. Whether a charge more positive than 0 is stable isn't known, since that turns on an energy that this method can't give.", "These numbers aren't settled, and are only for information. The charges that came out stable are +1 and −1. With the Fermi level at the valence-band top, the formation energy came out at 0.26 eV at a charge of +1 and 0.98 eV at 0. A localised carrier's energy is from an orbital of the distorted cell without it, and moves with its band edge from r²SCAN to HSE06. Counted from the valence-band top, the runs put the level (+1/−1) at 0.42 eV.", "With the Fermi level less than 1.40 eV below the conduction-band bottom its energy is below zero, so it would form until it had pushed the Fermi level back."]}, "run_times": {"this_property": ["Our DFT code, r²SCAN single point (8 atoms, 75 k-points): 5 s on 4 vCPUs (Intel Xeon).", "Our DFT code, HSE06 single point with band energies (8 atoms, 75 k-points, bands at 1 k-point): 31 s on 16 vCPUs (Intel Xeon).", "Our DFT code, r²SCAN single point with band energies (8 atoms, 147 k-points, bands at 4 k-points): 4 s on 4 vCPUs (AMD EPYC 9R45).", "Our DFT code, r²SCAN DFPT Γ-point phonons, permittivity and Born charges with their ground state (8 atoms, 5×5×5 k-mesh, further k-points of its own for the field's response): 23 s on 16 vCPUs (AMD EPYC).", "Our DFT code, r²SCAN DFPT Γ-point phonons with their ground state (8 atoms, 432 k-points): 28 s on 16 vCPUs (AMD EPYC).", "pydefect, finite-size charge corrections, 15 runs: 1 to 3 s each on 4 vCPUs (AMD EPYC), summing to 27 s.", "Its runs, timed or not, include those on the perfect crystal, and any on an element, but not those behind its hull of competing phases."]}}